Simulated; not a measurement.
{"formula": "BaZnBe2(BO3)2F2", "space_group": "P-3", "property": "spin–orbit splittings at the band edges", "method": {"name": "r²SCAN with spin–orbit coupling", "program": "dft", "known_error": "In our tests on 11 semiconductors with no atom heavier than tellurium, r²SCAN's split-off energies were typically 5% under the measured ones (in Carrier and Wei, arXiv:cond-mat/0403409), while its gaps are usually too narrow, and its spin splittings have had only one test against measurement (Sakano et al., arXiv:1205.3005)."}, "notes": ["The bands, and so the gap, were made self-consistent with spin–orbit coupling, with no atom moved.", "The crystal has an inversion, which with time reversal keeps every level twofold, so no band's spins are split.", "The remaining notes are on the crystal's structure and ground state.", "The gap in r²SCAN is typically 20 to 30% too narrow, by our tests."], "structure": {"cell": {"a": 4.598, "c": 7.686}, "sites": [["Ba", "1a", 0, 0, 0], ["Zn", "1b", 0, 0, 0.5], ["Be", "2d", "1/3", "2/3", 0.2758], ["B", "2d", "1/3", "2/3", 0.6715], ["O", "6g", 0.0263, 0.375, 0.6719], ["F", "2d", "1/3", "2/3", 0.0652]], "relaxed_in": "r²SCAN", "starting_structure": "a calculated one from the Open Quantum Materials Database"}, "values": {"r²SCAN_gap_without_the_coupling_eV": 5.95, "r²SCAN_gap_with_the_coupling_eV": 5.95, "valence_top_at": "L", "conduction_bottom_at": "Γ", "valence_spin_splitting_meV": 0, "valence_spin_splitting_coefficient_α_eV_Å": 0, "conduction_spin_splitting_meV": 0, "conduction_spin_splitting_coefficient_α_eV_Å": 0}, "ground_state": {"method": "r²SCAN", "program": "dft", "energy_above_hull_meV_per_atom": 0, "magnetic_order": "none"}, "notes_on_the_results": {"notes": ["Without the coupling, neither edge is a threefold level that lies clear of the other bands, so no split-off energy is given."]}, "run_times": {"this_property": ["r²SCAN+SOC single point with band energies (14 atoms, 75 k-points, with a search for the band edges over many further k-points): 9 s on 16 vCPUs (AMD EPYC)."]}}